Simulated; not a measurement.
{"formula": "MgMn2I6", "space_group": "C2/m", "property": "magnetic ground state among collinear orders", "method": {"name": "r²SCAN+U+rVV10 (U = 1.7 eV on Mn)", "program": "dft", "known_error": "On oxides and halides with a U in our tests, it told rightly whether a magnet has a net moment or is an antiferromagnet in 158 of 184, missed measured ordered moments by 0.3 μB on average, and gave an order to 10 of 11 that really have none. Its competing phases and elements may have used any of our builds. Put on one zero, their energies agreed within 0.13 meV per atom in nine of ten, but about one magnetic run in fifty ended in another state."}, "notes": ["The moments are spins alone, and a site's is that within a sphere whose radius is about 0.4 of its atom's shortest bond.", "A label such as I1 counts that element's sites, in the structure's order.", "The values with spin–orbit coupling rest on a further run, with no atom moved and the spins started along c. All the others leave it out.", "In our tests on five chlorides and bromides, the gap in r²SCAN with a U was up to 1.5 eV too narrow.", "With spin–orbit coupling a gap in r²SCAN+U+rVV10 is usually too narrow, so it needn't be nearer the real one than the gap without."], "caution": "Some of these results are doubtful; see the notes after them.", "values": {"magnetic_order": "antiferromagnetic", "kind_of_order_is_decided_in_this_method": true, "net_moment_μB_per_formula_unit": 0.0, "site_moments_μB": {"Mn": [4.63, -4.63], "I1": [0.04, -0.04], "I2": [0.06, -0.06]}, "with_spin_orbit": {"sizes_of_spin_moments_μB": {"Mn": 4.63}}, "without_it_on_the_same_k_points": {"sizes_of_spin_moments_μB": {"Mn": 4.63}}, "list_of_orders": [{"order": "the ground state's order (spins opposed in none of the Mn–Mn pairs at 4.15 Å, 1/3 at 7.18 Å and 2/3 at 7.29 Å)", "energy_meV_per_magnetic_atom": -1.3}, {"order": "spins opposed in none of the Mn–Mn pairs at 4.15 Å, 1/3 at 7.18 Å and 1/3 at 7.29 Å", "energy_meV_per_magnetic_atom": -1.3}, {"order": "spins opposed in none of the Mn–Mn pairs at 4.15 Å, none at 7.18 Å and all at 7.29 Å", "energy_meV_per_magnetic_atom": -1.0}, {"order": "parallel spins", "energy_meV_per_magnetic_atom": 0}]}, "structure": {"cell": {"a": 18.236, "b": 4.148, "c": 8.384, "beta": 104.14}, "sites": [["Mg", "2a", 0, 0, 0], ["Mn", "4i", 0.3334, 0, 0.6667], ["I", "4i", 0.1652, 0, 0.0878], ["I", "4i", 0.1684, 0, 0.5789], ["I", "4i", 0.4984, 0, 0.7541]], "relaxed_in": "r²SCAN+U+rVV10 (U = 1.7 eV on Mn)", "starting_structure": "a calculated one from the Alexandria database"}, "ground_state": {"method": "r²SCAN+U+rVV10", "program": "dft", "energy_above_hull_meV_per_atom": 0}, "notes_on_the_results": {"notes": ["By their coarse meshes of k-points, the list's energies can be several meV off.", "Spins are parallel out to 4.15 Å, and opposed in 1/3 of the Mn–Mn pairs at 7.18 Å and in 2/3 at 7.29 Å. The spins form (001) layers 2.7 to 5.4 Å apart, two up and two down.", "This is the lowest state found from 17 collinear starts. The list's distances and energies, per Mn, are from rougher runs with fewer k-points, on the structure relaxed from parallel spins. With the full k-points, and relaxed only where that promised a gain, this state lies 1.3 meV per Mn below parallel spins. Relaxing this order promised next to no gain, so its structure is the one to which the parallel start relaxed. The list leaves out further states, from +0.3 up.", "The ground state's band edges weren't searched for again with spin–orbit coupling, so its gap with that may be too wide."]}}